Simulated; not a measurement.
{"formula": "Ca3Ir6P5", "space_group": "Pmmn", "property": "Bader charges", "method": {"name": "r²SCAN, with Bader's analysis of the density", "program": "our DFT code", "known_error": "In our tests on over 100 crystals, our DFT code's and VASP's mean charges of an element differed by 0.01 e in the median, and by about 0.3 e at most, in perchlorates, where our DFT code's match a calculation with all the electrons."}, "notes": ["Sites are numbered by element in the order of the structure's list, and are given only where an element's atoms differ by 0.05 e or more.", "A Bader charge is not an oxidation state: in a salt it's usually smaller, and in an alloy it also counts how the atoms share the space.", "Our own script averages the atoms' charges, and gives any maximum of the density on a bond between two like atoms of a non-metal or metalloid to those atoms.", "Electrons between the atoms, as in an electride, count as an atom's unless the density has a maximum there.", "The values leave out spin–orbit coupling."], "structure": {"origin_choice": 2, "cell": {"a": 3.839, "b": 12.099, "c": 9.92}, "sites": [["Ca", "2a", 0.25, 0.25, 0.2293], ["Ca", "4e", 0.25, 0.6035, 0.2559], ["Ir", "2b", 0.25, 0.75, 0.0126], ["Ir", "2b", 0.25, 0.75, 0.5324], ["Ir", "4e", 0.25, 0.0808, 0.4758], ["Ir", "4e", 0.25, 0.5461, 0.891], ["P", "2a", 0.25, 0.25, 0.5988], ["P", "4e", 0.25, 0.13, 0.9761], ["P", "4e", 0.25, 0.5755, 0.6602]], "relaxed_in": "r²SCAN", "starting_structure": "a calculated one from the Alexandria database"}, "values": {"mean_charges_e": {"Ca": 1.39, "Ir": -0.51, "P": -0.22}, "charges_of_unlike_sites_e": {"Ir1": -0.64, "Ir2": -0.49, "Ir3": -0.45, "Ir4": -0.52, "P1": -0.37, "P2": -0.24, "P3": -0.13}, "mean_basin_volumes_Å3": {"Ca": 12.1, "Ir": 19.3, "P": 15.7}}, "ground_state": {"method": "r²SCAN", "program": "our DFT code", "energy_above_hull_meV_per_atom": 80, "magnetic_order": "none"}, "run_times": {"this_property": ["Our DFT code, r²SCAN single point with Bader charges (28 atoms, 216 k-points): 51 s on 16 vCPUs (Intel Xeon)."]}}